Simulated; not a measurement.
{"formula": "AuZn5Ga2", "space_group": "Cm", "property": "orbital make-up of the electronic states", "method": {"name": "r²SCAN, with Löwdin's projections of the states", "program": "our DFT code", "known_error": "In our tests on 61 crystals, our DFT code and VASP agreed within 0.05 eV on a centre and 1 point on a share nine times in ten, but another choice of orbitals often changes a share by 10 to 60% of itself, and typically moves a centre by 0.1 eV, or by 0.3 for an early metal's d and 0.7 for a metal's p."}, "notes": ["Our DFT code projects the states on free atoms' orbitals, made orthogonal by Löwdin's method, and our own script averages over energy, so counts and shares are approximate.", "A shell's centre is the mean energy of the middle 80% of its filled states, over all its element's atoms, and its marks are the means around their 10% and 90% points. Its count includes its share of the bonds, so a formally empty shell has one too.", "In our tests against measurement (in arXiv:1505.05245 and arXiv:2007.11150), r²SCAN put the d states of Zn and Cd 1.6 to 3.2 eV too high.", "Energies are from the Fermi level, and states are counted down to −12 eV, or −17 for Zn 3d, Ga 4s and Ga 4p. A shell may have gaps between its marks, so its centre is a mean and needn't be a level. Weight in a distant band can pull a mark far out, and the centre too.", "Densities of states are of both spins, and are converged to about 5%, except beside narrow peaks and in dips. Those at the Fermi level are averaged over about 0.1 eV, so beside a steep edge they take in its tail.", "These states are calculated without spin–orbit coupling, which would split Au 5d."], "caution": "Some of these results are doubtful; see the notes after them.", "values": {"filled_shells": {"Au 5d": {"electrons_per_atom": 9.7, "centre_eV": -5.17, "lower_mark_eV": -6.9, "upper_mark_eV": -3.9}, "Zn 3d": {"electrons_per_atom": 10.0, "centre_eV": -7.77, "lower_mark_eV": -8.3, "upper_mark_eV": -7.2}, "Ga 4s": {"electrons_per_atom": 1.6, "centre_eV": -6.53, "lower_mark_eV": -9.9, "upper_mark_eV": -1.8}, "Ga 4p": {"electrons_per_atom": 3.0, "centre_eV": -3.77, "lower_mark_eV": -8.2, "upper_mark_eV": -0.7}}, "states_at_the_fermi_level_per_eV_per_atom": 0.27, "mean_states_per_eV_per_atom_in_ranges_from_the_fermi_level": {"−1.5 to 0 eV": 0.29, "−0.3 to 0 eV": 0.27, "0 to 0.3 eV": 0.28, "0 to 1.5 eV": 0.27}, "shares_at_the_fermi_level_percent": {"Ga 4p": 35, "Ga 4s": 7, "Au 5d": 3, "Zn 3d": 2, "the rest": 53}, "states_at_the_fermi_level_per_eV_per_atom_of_its_element": {"Au 5d": 0.062, "Zn 3d": 0.009, "Ga 4s": 0.079, "Ga 4p": 0.38}}, "structure": {"cell": {"a": 6.354, "b": 8.922, "c": 5.081, "beta": 111.56}, "sites": [["Au", "2a", 0, 0, 0], ["Zn", "2a", 0.1391, 0, 0.5616], ["Zn", "2a", 0.6024, 0, 0.5381], ["Zn", "2a", 0.5597, 0, 0.0248], ["Zn", "4b", 0.0676, 0.2509, 0.275], ["Ga", "4b", 0.4498, 0.2478, 0.7223]], "relaxed_in": "r²SCAN", "starting_structure": "a calculated one from the Alexandria database"}, "ground_state": {"method": "r²SCAN", "program": "our DFT code", "energy_above_hull_meV_per_atom": 69, "magnetic_order": "none"}, "notes_on_the_results": {"notes": ["Within 1.5 eV of the Fermi level the density of states, per eV and atom and averaged over about 0.1 eV, is highest (0.32) at the lower end of that range. Within 1.5 eV of the Fermi level it is lowest (0.24) at +0.60 eV.", "The rest of the states lies in shells that aren't named, such as most elements' outer s, or in no orbital, as between the atoms. At the Fermi level it is so large that the named shells are a poor description. Most metals' empty p shells aren't projected on, so their neighbours' counts and shares take in part of that weight."]}, "run_times": {"this_property": ["Our DFT code, r²SCAN single point with density of states (8 atoms, 392 k-points, 2,366-point k-mesh for the density of states): 60 s on 16 vCPUs (AMD EPYC)."]}}